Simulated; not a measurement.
{"formula": "K3CuO3", "space_group": "P-1", "property": "relaxed structure and formation energy", "method": {"name": "r²SCAN", "program": "dft", "known_error": "On oxides and halides in our tests, it missed measured formation enthalpies by 0.07 eV per atom and volumes by 1% on average. Its competing phases and elements may have used any of our builds. Put on one zero, their energies agreed within 0.13 meV per atom in nine of ten, but about one magnetic run in fifty ended in another state."}, "notes": ["A learned potential took the relaxation's first steps, and DFT finished it. No distortion of lower symmetry was looked for, except any that an order of spins or orbitals brings, so the crystal may be unstable against one.", "The hull is built from a list of measured and predicted phases of these elements, in the same method. Most of those were relaxed by a learned potential and then loosely by DFT, which in a few left the potential's cell as it was.", "In our tests the cohesive energies of 22 transition metals missed by 0.4 eV per atom on average, and a compound carries its elements' errors in proportion.", "A label such as K1 counts that element's sites, in the structure's order.", "The formation energy is relative to bcc K, fcc Cu and O₂ molecules.", "In our tests on oxides and fluorides of Cu or Ag that is beyond divalent, the gap in r²SCAN was typically 45 to 65% narrower than HSE06's, which may itself be too wide."], "structure": {"cell": {"a": 6.005, "b": 6.676, "c": 6.581, "alpha": 79.61, "beta": 66.51, "gamma": 89.03}, "sites": [["K", "2i", 0.1995, 0.1559, 0.4693], ["K", "2i", 0.1947, 0.5579, 0.0944], ["K", "2i", 0.2626, 0.0817, 0.9481], ["Cu", "2i", 0.3372, 0.6608, 0.5137], ["O", "2i", 0.1291, 0.7808, 0.7429], ["O", "2i", 0.274, 0.8307, 0.2959], ["O", "2i", 0.4391, 0.4716, 0.7018]], "relaxed_in": "r²SCAN", "before_relaxation": {"source": "a guess, made by putting other elements into another crystal's structure, and relaxing or resizing it with learned potentials", "space_group": "P-1", "cell": {"a": 6.096, "b": 6.565, "c": 6.587, "alpha": 81.19, "beta": 66.55, "gamma": 89.22}, "sites": [["K", "2i", 0.1897, 0.1606, 0.482], ["K", "2i", 0.1951, 0.5587, 0.0913], ["K", "2i", 0.2661, 0.0742, 0.949], ["Cu", "2i", 0.3369, 0.6618, 0.5146], ["O", "2i", 0.1172, 0.7772, 0.7453], ["O", "2i", 0.2807, 0.8338, 0.2978], ["O", "2i", 0.425, 0.4633, 0.7008]]}}, "values": {"formation_energy_eV_per_atom": -1.232, "energy_above_hull_meV_per_atom": 0, "cohesive_energy_eV_per_atom": 3.37, "band_gap_eV": 1.49, "gap_is_direct": false, "least_direct_gap_eV": 1.52, "density_g_per_cm3": 3.2, "volume_Å3_per_atom": 16.97, "magnetic_order": "none", "dimensions_of_bonding": 3, "is_polar": false, "nearest_neighbours_Å": {"Cu–O": 1.82, "K–O": 2.58}, "neighbours": {"K1": "5 O at 2.58 to 3.06 Å and 1 K at 3.05 Å [1 more O at 3.45 Å]", "K2 and K3": "5 O at 2.58 to 2.99 Å [more O from 3.49 Å]", "Cu": "4 O (1 at 1.82, 1 at 1.84 and 2 at 1.87 Å) [CuO₄ square, angles 80 to 95°]", "O1": "1 Cu at 1.84 Å and 6 K at 2.68 to 2.90 Å", "O2": "1 Cu at 1.82 Å and 5 K at 2.58 to 2.65 Å", "O3": "2 Cu at 1.87 Å (100° apart) and 4 K at 2.58 to 3.06 Å"}, "shortest_distances_of_other_pairs_Å": {"Cu–Cu": 2.86, "K–Cu": 3.11}, "lowest_mixture_of_other_formulas": [{"formula": "K7Cu3O8", "space_group": "P-1", "share_of_atoms": 0.857, "formation_energy_eV_per_atom": -1.216, "structure_is_from": "OQMD"}, {"formula": "K2O", "space_group": "Fm-3m", "share_of_atoms": 0.143, "formation_energy_eV_per_atom": -1.167, "structure_is_from": "the Materials Project"}], "energy_above_that_mixture_meV_per_atom": -23}, "notes_on_the_results": {"notes": ["Through its 4 O, Cu shares an edge with 1 Cu. That count leaves out K.", "Another structure of this formula, one built by analogy in space group P4_2/mnm, lies 31 meV per atom above the crystal.", "No moments survive from a start with parallel spins.", "The band gap is indirect, from Γ to the zone-boundary point k = (0.5, 0.5, 0.5). The least direct gap lies at Γ. Here k is in the reciprocal axes of the conventional cell."]}, "run_times": {"relaxation_and_ground_state": ["The learned potential PET-MAD, first guess at the structure, which DFT may not use (14 atoms): 17 s on 4 vCPUs (AMD EPYC).", "r²SCAN single point, 2 runs (14 atoms): 9 s (48 k-points, spin-polarised) and 10 s (180 k-points) on 16 vCPUs (AMD EPYC).", "r²SCAN relaxation (14 atoms, 48 k-points, 5 steps): 11 s on 16 vCPUs (Intel Xeon).", "r²SCAN single point with band energies (14 atoms, 48 k-points, bands at 142 k-points): 19 s on 16 vCPUs (Intel Xeon).", "r²SCAN single point with band energies, 2 runs (14 atoms, 48 k-points): 21 s (bands at 29 k-points) and 22 s (bands at 15 k-points) on 4 vCPUs (Intel Xeon).", "Together these used 17 vCPU-minutes."]}}